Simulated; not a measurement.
{"formula": "CaMg2Pt2", "space_group": "I4/mmm", "property": "plasma frequency and Fermi velocity", "method": {"name": "r²SCAN", "program": "The DFT code and BoltzTraP2 26.3.1", "known_error": "In our tests on 28 metals, its plasma frequencies missed the measured ones by 13% in the median and were mostly too high, most of all in the magnets Fe and FeSn, at 1.7 and 2.6 times the measured."}, "notes": ["BoltzTraP2 interpolated the bands from 525 irreducible k-points. The sums over the Fermi surface are at 300 K, without spin–orbit coupling. The plasma frequency is Drude's, unscreened. All electrons are taken to have one mean free path λ, which isn't calculated. Correlations that make electrons heavier are left out."], "structure": {"cell": {"a": 4.155, "c": 11.854}, "sites": [["Ca", "2a", 0, 0, 0], ["Mg", "4d", 0, 0.5, 0.25], ["Pt", "4e", 0, 0, 0.3904]], "relaxed_in": "r²SCAN", "starting_structure": "a calculated one from the Open Quantum Materials Database"}, "values": {"plasma_frequency_eV": 5.43, "rms_fermi_velocity_1e5_m_per_s": 8.4, "resistivity_times_mean_free_path_1e-16_ohm_m2": 14.6, "lowest_plasma_frequency_eV": 4.44, "highest_plasma_frequency_eV": 6.99, "resistivity_times_mean_free_path_along_best_axis_1e-16_ohm_m2": 9.06, "resistivity_times_mean_free_path_along_worst_axis_1e-16_ohm_m2": 21.0}, "ground_state": {"method": "r²SCAN", "program": "dft", "energy_above_hull_meV_per_atom": 43, "magnetic_order": "none"}, "notes_on_the_results": {"notes": ["The plasma frequency is 4.44 eV in the ab plane and 6.99 along c, with a root mean square of 5.43. On their own k-mesh, these sums have 0.33 states per eV and atom at the Fermi level.", "The resistivity times λ is 21.0 × 10⁻¹⁶ Ω m² in the ab plane and 9.06 along c, with a harmonic mean of 14.6."]}, "run_times": {"this_property": ["r²SCAN single point with band energies, 4 runs (5 atoms, 512 k-points): from 8 s (bands at 87 k-points) to 24 s (bands at 320 k-points) on 4 vCPUs (AMD EPYC), summing to 64 s.", "r²SCAN single point with band energies (5 atoms, 512 k-points, bands at 525 k-points): 8 s on 16 vCPUs (AMD EPYC).", "BoltzTraP2, band interpolation and Boltzmann transport, 3 runs (5 atoms, 4 bands): from 10 s (187 irreducible k-points) to 11 s (525 irreducible k-points) on 4 vCPUs (AMD EPYC), summing to 32 s.", "Together these used 8.5 vCPU-minutes."]}}